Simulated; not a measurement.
{"formula": "CaScAsO", "space_group": "Pmma", "property": "infrared spectrum", "method": {"name": "r²SCAN, from the harmonic vibrations at Γ and the Born charges", "program": "dft", "known_error": "In our tests of r²SCAN on 200 measured infrared and Raman lines of 41 crystals, half of the frequencies were within 1.6% and nine in ten within 7%, soft ones worst, but no intensity was compared with a measurement."}, "notes": ["By symmetry, the optical modes are 3Ag + 3B2g + 3B3g, seen in Raman spectra alone; 4B1u + 3B2u + 4B3u, seen in infrared spectra alone; and Au, seen in neither.", "Only a few kinds of bond are examined in naming a mode's motion, so it may also stretch others.", "The lines are at their harmonic, transverse frequencies. Stability away from Γ wasn't calculated. Intensities are areas, averaged over directions and for a mole of the formula as it's written. A relative one has the largest as 100, and is null where symmetry forbids the line. Brackets give the direction of the field that is absorbed. Only the main shares of the kinetic energy are given."], "caution": "Some of these results are doubtful; see the notes after them.", "structure": {"cell": {"a": 6.12, "b": 4.042, "c": 6.67}, "sites": [["Ca", "2e", 0.25, 0, 0.346], ["Sc", "2b", 0, 0.5, 0], ["As", "2e", 0.25, 0, 0.7945], ["O", "2f", 0.25, 0.5, 0.2037]], "relaxed_in": "r²SCAN", "starting_structure": "a calculated one from the Open Quantum Materials Database"}, "values": {"infrared_active_lines": 11, "strongest_line_cm-1": null}, "ground_state": {"method": "r²SCAN", "program": "dft", "energy_above_hull_meV_per_atom": 75, "magnetic_order": "none"}, "notes_on_the_results": {"notes": ["In r²SCAN the gap is only 0.10 eV, just under our limit of 0.1 eV, below which the response to a field may not be converged. So the spectrum's numbers are only as calculated, and none but the number of lines counts as a value.", "The second strongest line, at 367 cm⁻¹, is 87% as strong as the strongest, so a small error could make them change places.", "The Born charges, as means over directions and each element's atoms, are 2.49 for Ca, 4.20 for Sc, −3.88 for As and −2.80 for O. A line's dipole needn't follow from the mean Born charges, since their principal values run from 1.59 to 6.45 for Sc, from −6.03 to −2.30 for As and from −3.65 to −2.17 for O.", "The highest longitudinal wave lies at 554 cm⁻¹.", "The remaining notes are on the crystal's structure and ground state.", "In r²SCAN, a gap as narrow as this crystal's is often half the real one, or less."]}, "run_times": {"this_property": ["r²SCAN DFPT Γ-point phonons, permittivity and Born charges with their ground state (8 atoms, 224 k-points, 2,232-point k-mesh for the density and further k-points of its own for the field's response): 1.8 min on 16 vCPUs (Intel Xeon)."]}}